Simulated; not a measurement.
{"formula": "Rb2ScSi4O10F", "space_group": "I4/m", "property": "Bader charges", "method": {"name": "r²SCAN, with Bader's analysis of the density", "program": "our DFT code", "known_error": "In our tests on over 100 crystals, our DFT code's and VASP's mean charges of an element differed by 0.01 e in the median, and by about 0.3 e at most, in perchlorates, where our DFT code's match a calculation with all the electrons."}, "notes": ["Sites are numbered by element in the order of the structure's list, and are given only where an element's atoms differ by 0.05 e or more.", "A Bader charge is not an oxidation state: in a salt it's usually smaller, and in an alloy it also counts how the atoms share the space.", "Our own script averages the atoms' charges, and gives any maximum of the density on a bond between two like atoms of a non-metal or metalloid to those atoms.", "The remaining notes are on the crystal's structure and ground state.", "The gap in r²SCAN is typically 20 to 30% too narrow, by our tests."], "values": {"mean_charges_e": {"Rb": 0.88, "Sc": 2.23, "Si": 3.34, "O": -1.66, "F": -0.8}, "charges_of_unlike_sites_e": {"O1": -1.7, "O2": -1.59, "O3": -1.7}, "mean_basin_volumes_Å3": {"Rb": 25.3, "Sc": 8.3, "Si": 2.8, "O": 17.8, "F": 15.3}}, "structure": {"cell": {"a": 11.3, "c": 8.328}, "sites": [["Rb", "8h", 0.1866, 0.191, 0], ["Sc", "4e", 0, 0, 0.2572], ["Si", "16i", 0.009, 0.6863, 0.3097], ["O", "8h", 0.1794, 0.4582, 0], ["O", "16i", 0.0006, 0.8164, 0.2415], ["O", "16i", 0.1156, 0.3849, 0.284], ["F", "2a", 0, 0, 0], ["F", "2b", 0, 0, 0.5]], "relaxed_in": "r²SCAN", "starting_structure": "a measured one from the Crystallography Open Database"}, "ground_state": {"method": "r²SCAN", "program": "our DFT code", "energy_above_hull_meV_per_atom": 0, "magnetic_order": "none"}, "run_times": {"this_property": ["Our DFT code, r²SCAN single point with Bader charges (36 atoms, 96 k-points): 13 s on 16 vCPUs (AMD EPYC)."]}}